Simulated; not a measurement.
{"material": "amorphous Si₆₂Al₂₂Ca₁₆ oxide", "nominal_atomic_percent": {"Al": 8.06, "Ca": 5.86, "O": 63.37, "Si": 22.71}, "how_its_cells_were_made": "The learned potential PET-MAD-S 1.6 cooled 6 melts of about 100 atoms (starting temperature 3800 to 4300 K) at 84 to 94 K/ps, with its pressure corrected to DFT's, to 45% of their starting temperature, and then to 300 K in a few ps. VASP, in r²SCAN+rVV10 without spin, then relaxed each glass's atoms and volume at 0 K. Springs kept the hot anions from pairing. So fast a quench leaves more disorder than a real glass has, and the composition may really crystallise or unmix.", "cell": "Number 3 of 6. One cell's values scatter about the glass's.", "atoms_in_the_cell": {"Al": 8, "Ca": 6, "O": 64, "Si": 23}, "structure": {"method": "A learned potential's quench, last relaxed in r²SCAN+rVV10 by our DFT code.", "cubic_cell_side_angstrom": 10.995, "positions_angstrom": {"Al": [[6.5, 5.9, 1.72], [3.99, 6.41, 3.34], [6.64, 10.86, 9.74], [2.79, 3.6, 2.82], [10.81, 3.9, 2.22], [0.09, 3.29, 7.82], [0.81, 1.37, 3.12], [8.24, 3.15, 2.16]], "Ca": [[4.02, 3.67, 7.92], [1.52, 9.21, 4.14], [9.09, 1.98, 5.19], [6.38, 3.61, 10.52], [6.93, 9.99, 5.19], [5.88, 0.9, 2.44]], "O": [[6.47, 9.53, 2.1], [6.03, 7.31, 8.89], [8.46, 4.22, 9.4], [5.7, 5.84, 0.13], [5.09, 8.47, 0.0], [1.95, 0.08, 2.79], [7.83, 3.03, 7.06], [4.31, 2.86, 10.02], [10.34, 1.65, 7.89], [0.71, 1.66, 4.87], [9.61, 3.2, 3.28], [1.24, 7.03, 0.75], [10.73, 8.17, 3.32], [7.98, 5.64, 7.08], [3.51, 0.44, 9.4], [2.87, 8.94, 8.91], [5.47, 1.7, 7.12], [1.11, 10.9, 8.75], [8.94, 9.8, 1.51], [9.49, 6.46, 5.08], [0.38, 5.46, 2.63], [2.03, 10.1, 0.16], [5.27, 8.28, 6.54], [9.75, 9.04, 5.62], [2.44, 7.44, 3.07], [5.62, 0.67, 10.98], [2.83, 8.83, 5.74], [8.13, 8.39, 3.77], [1.28, 2.84, 2.24], [2.93, 5.27, 2.24], [5.1, 7.38, 2.35], [10.0, 0.17, 10.27], [10.47, 0.64, 2.39], [3.12, 6.79, 7.4], [9.81, 3.69, 0.76], [10.33, 8.54, 10.62], [3.61, 6.6, 9.87], [2.4, 3.65, 4.52], [8.08, 1.47, 1.44], [6.05, 4.38, 8.43], [4.43, 2.92, 2.7], [5.85, 9.97, 8.48], [3.33, 1.22, 0.92], [7.7, 7.23, 1.49], [10.32, 4.55, 6.83], [3.22, 1.54, 5.84], [1.66, 3.12, 7.05], [7.8, 0.57, 6.44], [7.25, 1.36, 9.03], [0.12, 3.84, 9.46], [10.04, 6.0, 10.53], [9.82, 9.96, 8.04], [8.18, 0.2, 3.7], [5.38, 0.56, 4.62], [4.0, 9.89, 1.97], [4.1, 6.51, 5.05], [5.12, 3.26, 5.19], [6.96, 2.84, 3.44], [7.82, 9.68, 10.26], [9.93, 7.26, 7.51], [7.69, 8.62, 7.17], [7.35, 4.4, 1.39], [5.56, 5.21, 3.22], [1.08, 7.06, 9.2]], "Si": [[2.75, 10.8, 1.43], [7.86, 8.63, 2.19], [9.87, 4.4, 10.28], [4.2, 1.37, 10.53], [2.62, 7.35, 8.83], [9.52, 5.93, 6.62], [5.57, 3.63, 3.66], [9.32, 9.77, 10.78], [7.1, 1.58, 7.45], [5.14, 7.02, 10.21], [7.56, 4.37, 7.98], [6.19, 8.54, 7.86], [5.1, 8.78, 1.57], [1.6, 6.38, 2.19], [3.77, 7.64, 6.12], [8.92, 0.39, 2.32], [2.36, 10.32, 9.54], [9.32, 8.73, 7.16], [1.95, 2.52, 5.56], [10.53, 0.27, 8.7], [0.16, 7.14, 10.54], [4.82, 1.67, 5.6], [9.62, 7.93, 4.39]]}}, "density": {"method": "The volume that VASP's r²SCAN+rVV10 gave after the learned potential's quench.", "known_error": "It was 4% from the measured density (root mean square) in 45 oxide glasses and dense films.", "g_per_cm3": 2.66}, "thermal_conductivity": {"method": "Calculated by the harmonic theory of Allen and Feldman, in r²SCAN+rVV10 without spin, by our plane-wave PAW DFT code. That relaxed the cell's atoms again at its volume, to 0.003 eV/Å, and found its force constants by perturbation theory, at 500 eV and Γ. They were interpolated to 4×4×4 wavevectors, with the long-ranged forces of the Born charges. A mode's diffusivity sums its couplings to the others by the heat flux, and we gave that sum's delta function a Gaussian's standard deviation of 1.4 meV, which is four spacings of the lower half of the modes. The modes have Bose–Einstein statistics, and the structure is frozen at every temperature. Anharmonicity, the long free paths of sound waves, any electrons' heat and a film's interfaces are left out.", "known_error": "It usually reads low, and it failed its check on films. For about 55 bulk oxide glasses at room temperature, it gave a median 0.8 of the measured value, and 0.65 to 1.1 for eight in ten. About a quarter of those were measured as diffusivities, which we multiplied by our own heat capacities. For 19 oxide and nitride films the median was 0.8 too, but that range was 0.5 to 1.6, and it predicted the changes between one laboratory's films no better than assuming none. In–Zn and In–Ga–Zn oxides read 0.45 to 0.75, and no oxide of Hf or Zr could be checked. Other temperatures are nearly unchecked, and the cold values can be much lower still, as Si₃N₄'s was at 100 K.", "at_300_k_w_per_m_k": 0.921, "along_x_y_and_z_at_300_k_w_per_m_k": [1.04, 0.866, 0.858], "by_temperature_w_per_m_k": {"100 K": 0.448, "150 K": 0.633, "200 K": 0.761, "250 K": 0.853, "300 K": 0.921, "400 K": 1.01, "500 K": 1.07, "600 K": 1.11}}, "dielectric_response": {"method": "Perturbation theory in r²SCAN+rVV10 by our DFT code, on a shifted 2×2×2 mesh, with the ions' part from the harmonic modes at Γ. One soft mode can dominate that part in a cell.", "known_error": "These weren't themselves checked against measurements. In 356 oxide cells both constants were a median 2% above those of a method in VASP, whose static constant erred by about 25% against measured oxides. That one was 1.6 to 1.8 times too high for five of nine films with much La or Zr, and only 0.4 to 0.6 of the four highest measured constants, those of Nb₂O₅, SrTa₂O₆, LaLuO₃ and a bismuth borate.", "electronic_dielectric_constant": 2.47, "static_dielectric_constant": 6.69, "mean_born_charges_e": {"Al": 2.7, "Ca": 2.36, "O": -1.69, "Si": 3.16}}, "run_times": ["r²SCAN+rVV10 relaxation, perturbation theory with a field and Allen–Feldman sums in our DFT code (101 atoms): 452 s on 16 vCPUs (AMD EPYC)."]}